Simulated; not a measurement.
{"formula": "ZrNi4Zn3", "space_group": "Pmma", "property": "electric field gradients and quadrupole couplings", "method": {"name": "r²SCAN", "program": "our DFT code", "known_error": "In our tests on 74 crystals, 83 quadrupole couplings of various elements lay typically 10% from the measured ones, and within 25% four times in five, though small ones can be far off."}, "notes": ["The gradients are for atoms at rest. Vzz is the tensor's principal value of largest size. A coupling is the size of eQVzz/h, for the isotope's tabulated quadrupole moment Q (Stone, IAEA, INDC(NDS)-0833, 2021). A site's number counts its element's sites in the structure's order."], "caution": "Some of these results are doubtful; see the notes after them.", "structure": {"cell": {"a": 8.425, "b": 5.568, "c": 4.35}, "sites": [["Zr", "2a", 0, 0, 0], ["Ni", "4h", 0, 0.2671, 0.5], ["Ni", "4k", 0.25, 0.2742, 0.1013], ["Zn", "2b", 0, 0.5, 0], ["Zn", "2e", 0.25, 0, 0.5508], ["Zn", "2f", 0.25, 0.5, 0.5979]], "relaxed_in": "r²SCAN", "starting_structure": "a guess, made by putting other elements into a known structure and scaling its cell"}, "values": {"sites": {"Zr": {"Vzz_1e21_V_per_m2": -2.55, "asymmetry": 0.22, "isotope": "91Zr", "quadrupole_coupling_size_MHz": 10.9, "highest_NQR_line_MHz": 3.23}, "Ni1": {"Vzz_1e21_V_per_m2": -3.35, "asymmetry": 0.82, "isotope": "61Ni", "quadrupole_coupling_size_MHz": 13.1, "highest_NQR_line_MHz": 7.26}, "Ni2": {"Vzz_1e21_V_per_m2": -3.0, "asymmetry": 0.26, "isotope": "61Ni", "quadrupole_coupling_size_MHz": 11.8, "highest_NQR_line_MHz": 5.94}, "Zn1": {"Vzz_1e21_V_per_m2": -2.42, "asymmetry": 0.12, "Vzz_axis": "at 38° to its shortest bond (to Ni)", "isotope": "67Zn", "quadrupole_coupling_size_MHz": 7.12, "highest_NQR_line_MHz": 2.13}, "Zn2": {"Vzz_1e21_V_per_m2": 1.97, "asymmetry": 0.74, "Vzz_axis": "along b", "isotope": "67Zn", "quadrupole_coupling_size_MHz": 5.82, "highest_NQR_line_MHz": 1.61}, "Zn3": {"Vzz_1e21_V_per_m2": 1.82, "asymmetry": 0.56, "Vzz_axis": "along b (towards a neighbouring Zn)", "isotope": "67Zn", "quadrupole_coupling_size_MHz": 5.38, "highest_NQR_line_MHz": 1.53}}}, "ground_state": {"method": "r²SCAN", "program": "our DFT code", "energy_above_hull_meV_per_atom": 51, "magnetic_order": "none"}, "notes_on_the_results": {"notes": ["The gradient at Ni1 and Ni2 is less sure than the known error says. In our repeats of gradients over 0.3 × 10²¹ V/m² that passed our other checks, our DFT code's and VASP's sizes differed by over a quarter at 17 of 48 sites of Ni and 12 of 44 of Ir, against 4% of all others.", "At Zr, Ni1 and Ni2, a coarser mesh of k-points may change the gradient by up to a quarter, or by 0.04 × 10²¹ V/m² where it is small.", "Where the asymmetry is near 1, Vzz's sign and axis say little."]}, "run_times": {"this_property": ["Our DFT code, r²SCAN single point with electric field gradients, 2 runs (16 atoms): 11 s (450 k-points) and 27 s (972 k-points) on 16 vCPUs (AMD EPYC)."]}}